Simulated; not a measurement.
{"formula": "Sr3PdAu2", "space_group": "Cmmm", "property": "relaxed structure and formation energy", "method": {"name": "r²SCAN", "program": "dft", "known_error": "On alloys and other crystals with few anions or none in our tests, it missed measured formation enthalpies by 0.05 eV per atom and volumes by 1.5% on average. Its competing phases and elements may have used any of our builds. Put on one zero, their energies agreed within 0.13 meV per atom in nine of ten, but about one magnetic run in fifty ended in another state."}, "notes": ["A learned potential took the relaxation's first steps, and DFT finished it. No distortion of lower symmetry was looked for, except any that an order of spins or orbitals brings, so the crystal may be unstable against one.", "The values with spin–orbit coupling rest on a further run, with no atom moved. All the others leave it out.", "The hull is built from a list of measured and predicted phases of these elements, in the same method. Most of those were relaxed by a learned potential and then loosely by DFT, which in a few left the potential's cell as it was.", "In our tests the cohesive energies of 22 transition metals missed by 0.4 eV per atom on average, and a compound carries its elements' errors in proportion.", "The states at the Fermi level are averaged over about 0.1 eV.", "A label such as Sr1 counts that element's sites, in the structure's order.", "The formation energy is relative to fcc Sr (ferromagnetic in r²SCAN, unlike the real metal; the moments lower that metal by about 8 meV per Sr atom), fcc Pd (ferromagnetic in r²SCAN, unlike the real metal; the moments lower that metal by about 10 meV per Pd atom) and fcc Au.", "Our list of phases has no other structure of this formula, so none was compared."], "values": {"formation_energy_eV_per_atom": -0.697, "energy_above_hull_meV_per_atom": 66, "cohesive_energy_eV_per_atom": 3.42, "band_gap_eV": 0.0, "states_at_fermi_level_per_eV_per_atom": 0.54, "unenhanced_sommerfeld_coefficient_mJ_per_K2_per_mol_of_atoms": 1.28, "density_g_per_cm3": 7.87, "volume_Å3_per_atom": 26.84, "magnetic_order": "none", "formation_energy_with_spin_orbit_eV_per_atom": -0.69, "band_gap_with_spin_orbit_eV": 0.0, "states_at_fermi_level_with_spin_orbit_per_eV_per_atom": 0.52, "dimensions_of_bonding": 3, "is_polar": false, "nearest_neighbours_Å": {"Sr–Pd": 3.22, "Sr–Au": 3.26}, "neighbours": {"Sr1": "6 Au (2 at 3.26, 2 at 3.27 and 2 at 3.28 Å), 2 Pd at 3.27 Å and 6 Sr (1 at 3.73, 4 at 3.79 and 1 at 3.81 Å)", "Sr2": "3 Pd (1 at 3.22 and 2 at 3.25 Å), 5 Au (2 at 3.27, 2 at 3.28 and 1 at 3.30 Å) and 6 Sr at 3.71 to 3.83 Å", "Pd": "8 Sr (2 at 3.22, 4 at 3.25 and 2 at 3.27 Å)", "Au1": "8 Sr (4 at 3.26 and 4 at 3.27 Å) [cube]", "Au2": "8 Sr (4 at 3.28 and 4 at 3.30 Å)", "Au3": "8 Sr (4 at 3.27 and 4 at 3.28 Å)"}, "shortest_distances_of_other_pairs_Å": {"Pd–Pd": 3.75, "Au–Au": 3.77, "Pd–Au": 3.77}, "lowest_mixture_of_other_formulas": [{"formula": "Sr2PdAu", "space_group": "P2_1/m", "share_of_atoms": 0.667, "formation_energy_eV_per_atom": -0.735, "structure_is_from": "Alexandria"}, {"formula": "SrAu", "space_group": "P2_1/m", "share_of_atoms": 0.333, "formation_energy_eV_per_atom": -0.822, "structure_is_from": "the Materials Project"}], "energy_above_that_mixture_meV_per_atom": 66}, "structure": {"cell": {"a": 5.339, "b": 16.008, "c": 7.538}, "sites": [["Sr", "4k", 0, 0, 0.2476], ["Sr", "8n", 0, 0.3319, 0.2462], ["Pd", "4i", 0, 0.1678, 0], ["Au", "2b", 0.5, 0, 0], ["Au", "2c", 0.5, 0, 0.5], ["Au", "4j", 0, 0.166, 0.5]], "relaxed_in": "r²SCAN", "before_relaxation": {"source": "a calculated one from the Alexandria database", "space_group": "Cmmm", "cell": {"a": 5.382, "b": 16.091, "c": 7.647}, "sites": [["Sr", "4k", 0, 0, 0.2468], ["Sr", "8n", 0, 0.3319, 0.2452], ["Pd", "4i", 0, 0.1677, 0], ["Au", "2b", 0.5, 0, 0], ["Au", "2c", 0.5, 0, 0.5], ["Au", "4j", 0, 0.1657, 0.5]]}}, "notes_on_the_results": {"notes": ["No lower state came from starting with parallel spins. The first, coarse run had moments, which died in the relaxation."]}, "run_times": {"relaxation_and_ground_state": ["The learned potential PET-MAD, first guess at the structure, which DFT may not use (12 atoms): 11 s on 4 vCPUs (AMD EPYC).", "r²SCAN single point, 4 runs (12 atoms): from 15 s (120 k-points, light settings) to 41 s (120 k-points, spin-polarised, light settings) on 4 vCPUs, summing to 89 s.", "r²SCAN single point (12 atoms, 270 k-points): 8 s on 16 vCPUs (AMD EPYC).", "r²SCAN relaxation (12 atoms, 144 k-points, spin-polarised, 4 steps): 14 s on 16 vCPUs (AMD EPYC).", "r²SCAN single point with band energies (12 atoms, 144 k-points, bands at 116 k-points): 11 s on 16 vCPUs (AMD EPYC).", "r²SCAN single point with density of states (12 atoms, 72 k-points, 576-point k-mesh for the density of states): 10 s on 16 vCPUs (AMD EPYC).", "r²SCAN+SOC single point with density of states (12 atoms, 72 k-points, 576-point k-mesh for the density of states): 2.8 min on 16 vCPUs (Intel Xeon).", "Together these used 63 vCPU-minutes."]}}